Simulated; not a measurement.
{"material": "amorphous Si₈₄Al₁₆ oxide", "family": "silicate glasses and oxynitrides", "design": {"base": "Si", "second": "Al", "second_percent": 16, "third": null, "third_percent": 0, "fourth": null, "fourth_percent": 0, "nitrogen": 0}, "nominal_atomic_percent": {"Al": 5.48, "O": 65.75, "Si": 28.77}, "method": "One cell of this glass, which learned potentials quenched from the melt and DFT then relaxed. One cell's values scatter about the glass's. Springs kept the hot anions from pairing. So fast a quench leaves more disorder than a real glass has, and the composition may really crystallise or unmix. VASP then calculated the cells in r²SCAN+rVV10 at one k-point, without spin. A cell counts as relaxed if no force is over 0.15 eV/Å. A learned potential proposes how the ions follow a strain or a field, and directions in which it slides are pinned. That can leave one cell's modulus a fifth too high. The moduli are Voigt's averages, an upper bound. Neighbours are counted within 1.32 times the cation's usual distance to its three nearest anions, and their means are over the cations. The mean bond length averages each kind of bond's median. The formation energy is from the elements' crystals and molecules, whose runs had their own cutoff and k-meshes, with no correction. The electrons' responses are plain r²SCAN's. The spectrum is of independent electrons on a finer mesh, with the empty bands raised by HSE06's shift. Tauc's line is fitted where α is 30,000 to 200,000 per cm, and no gap is given where it ends well below the cells' lowest transitions. The index is at 633 nm, from ε∞ in a finite field, with that spectrum's dispersion.", "check_against_measurements": {"summary": "Against measurements on dense films and bulk glasses of oxides and oxynitrides, this method's mean error, and its root-mean-square error in a change, were: density 1% low and 5% (45 cases); Young's modulus 18% low and 21% (29 cases); index 1% high and 3% (34 cases); dielectric constant κ 3% low and 37% (76 cases); Tauc gap 13% low and 23% (31 cases, and 1 with no value). Over amorphous materials of all sorts, they were 1% high and 2% for 50 bond lengths, and 1% high and 13% for 53 coordination numbers. No formation energy or thermal conductivity was compared.", "properties": {"density": {"bar": "met", "least_change_taken_as_resolved": "12%"}, "Young's modulus": {"bar": "missed, with an error in a change of 21% (23% among films), against a bar of 11% and 64% for predicting no change", "least_change_taken_as_resolved": "26%"}, "refractive index": {"bar": "missed, with an error in a change of 4.1% among films, against a bar of 3.5% and 19% for predicting no change", "least_change_taken_as_resolved": "7%"}, "dielectric constant κ": {"bar": "missed, with an error in a change of 37% (45% among films), against a bar of 15% and 90% for predicting no change", "least_change_taken_as_resolved": "57%"}, "Tauc gap": {"bar": "missed, with an error in a change of 23%, against a bar of 9% and 39% for predicting no change", "least_change_taken_as_resolved": "26%"}, "mean bond length": {"bar": "missed, with an error in a change of 2.7% among films, against a bar of 2% and 22% for predicting no change", "least_change_taken_as_resolved": "4%"}, "mean coordination number": {"bar": "missed, with an error in a change of 13% (15% among films), against a bar of 10% and 69% for predicting no change", "least_change_taken_as_resolved": "17%"}}}, "atoms_in_the_cell": {"Al": 6, "O": 67, "Si": 29}, "density_g_per_cm3": 2.396, "youngs_modulus_gpa": 74.025, "mean_coordination": 3.971, "mean_bond_length_angstrom": 1.638, "formation_energy_ev_per_atom": -2.958, "bulk_modulus_gpa": 48.348, "shear_modulus_gpa": 29.733, "failures": [], "structure_from_the_learned_potential": {"cubic_cell_side_angstrom": 11.242, "positions_angstrom": {"Al": [[2.628, 3.639, 9.543], [3.194, 7.265, 6.861], [1.514, 9.593, 8.754], [4.597, 6.257, 1.755], [6.932, 2.794, 2.04], [7.024, 9.891, 4.818]], "O": [[2.763, 10.782, 4.606], [1.768, 5.882, 6.604], [4.586, 0.134, 2.688], [3.138, 3.12, 2.823], [7.872, 7.292, 1.955], [6.875, 10.163, 8.964], [8.445, 0.352, 10.493], [2.626, 3.642, 5.358], [4.202, 6.468, 7.949], [6.867, 0.416, 1.402], [3.736, 7.834, 5.352], [2.469, 5.905, 4.129], [4.814, 10.964, 0.074], [5.594, 7.063, 0.64], [2.324, 9.899, 2.238], [4.209, 1.622, 4.792], [1.578, 8.421, 4.146], [6.036, 9.304, 1.959], [0.163, 1.463, 10.19], [7.67, 8.323, 4.803], [8.705, 2.246, 5.816], [2.286, 0.414, 0.135], [8.513, 3.446, 8.096], [1.834, 5.228, 9.161], [7.479, 8.814, 11.098], [1.911, 7.89, 7.942], [5.737, 2.634, 0.774], [7.219, 2.0, 3.573], [0.004, 9.866, 0.906], [6.205, 1.496, 9.6], [8.813, 8.308, 8.808], [6.459, 5.138, 7.984], [7.29, 5.626, 4.874], [0.789, 11.061, 8.152], [3.069, 10.274, 9.223], [5.406, 10.428, 4.975], [9.286, 11.047, 1.82], [6.237, 7.343, 6.615], [10.024, 7.545, 0.476], [8.807, 6.746, 6.683], [8.667, 5.752, 9.221], [10.635, 1.98, 7.676], [5.233, 6.264, 3.35], [6.873, 4.444, 2.515], [1.154, 4.726, 2.072], [9.836, 1.579, 3.634], [2.046, 3.059, 0.217], [8.197, 11.1, 4.771], [0.219, 10.637, 3.504], [4.319, 3.386, 9.825], [10.059, 3.839, 2.455], [1.27, 7.645, 0.987], [6.963, 3.917, 10.198], [3.407, 7.599, 2.452], [0.488, 8.733, 9.882], [10.28, 6.288, 2.829], [8.224, 0.852, 7.948], [0.257, 4.714, 4.585], [10.892, 6.582, 8.211], [3.563, 5.068, 1.072], [8.692, 2.156, 1.239], [0.199, 1.707, 1.514], [9.835, 8.75, 2.845], [5.136, 3.994, 4.506], [6.283, 7.569, 9.17], [3.278, 9.005, 0.106], [1.873, 2.386, 8.593]], "Si": [[5.719, 2.861, 10.424], [0.607, 1.367, 8.577], [0.098, 8.432, 0.133], [8.334, 0.576, 0.813], [3.352, 10.546, 10.759], [7.654, 4.531, 8.891], [6.731, 8.071, 1.093], [5.782, 6.601, 7.977], [7.526, 6.999, 5.695], [7.368, 0.441, 9.242], [10.079, 2.269, 2.221], [9.055, 2.12, 7.374], [9.472, 7.411, 2.017], [1.213, 6.324, 8.183], [3.808, 3.107, 4.338], [1.166, 1.58, 0.195], [4.284, 0.098, 4.29], [11.09, 4.927, 3.003], [2.516, 3.998, 1.593], [1.725, 4.959, 5.212], [8.418, 1.418, 4.458], [7.375, 8.709, 9.484], [2.895, 7.444, 4.058], [2.526, 8.544, 1.411], [10.482, 10.108, 2.315], [1.686, 9.998, 3.717], [5.517, 10.795, 1.519], [6.188, 5.062, 3.822], [9.295, 6.862, 8.224]]}}, "structure_relaxed_by_dft": {"cubic_cell_side_angstrom": 11.239, "positions_angstrom": {"Al": [[2.624, 3.648, 9.56], [3.196, 7.272, 6.852], [1.519, 9.592, 8.748], [4.591, 6.261, 1.756], [6.947, 2.804, 2.034], [7.023, 9.879, 4.811]], "O": [[2.764, 10.77, 4.605], [1.776, 5.892, 6.606], [4.576, 0.131, 2.696], [3.124, 3.097, 2.824], [7.859, 7.287, 1.956], [6.868, 10.161, 8.954], [8.427, 0.355, 10.493], [2.626, 3.645, 5.36], [4.196, 6.468, 7.945], [6.868, 0.392, 1.421], [3.738, 7.843, 5.344], [2.48, 5.901, 4.13], [4.815, 10.961, 0.078], [5.587, 7.052, 0.629], [2.326, 9.893, 2.233], [4.205, 1.621, 4.802], [1.574, 8.411, 4.132], [6.011, 9.287, 1.964], [0.153, 1.459, 10.189], [7.673, 8.315, 4.798], [8.703, 2.243, 5.812], [2.287, 0.413, 0.131], [8.517, 3.455, 8.088], [1.836, 5.232, 9.172], [7.469, 8.819, 11.101], [1.913, 7.897, 7.935], [5.752, 2.613, 0.777], [7.226, 2.009, 3.563], [0.009, 9.864, 0.906], [6.194, 1.497, 9.586], [8.815, 8.311, 8.816], [6.457, 5.136, 7.986], [7.291, 5.618, 4.876], [0.795, 11.062, 8.152], [3.076, 10.269, 9.212], [5.412, 10.422, 4.981], [9.297, 11.055, 1.809], [6.239, 7.339, 6.614], [10.01, 7.553, 0.465], [8.807, 6.738, 6.689], [8.665, 5.753, 9.228], [10.638, 1.989, 7.672], [5.238, 6.276, 3.348], [6.88, 4.454, 2.505], [1.148, 4.716, 2.075], [9.837, 1.567, 3.631], [2.043, 3.059, 0.217], [8.191, 11.089, 4.752], [0.221, 10.638, 3.501], [4.312, 3.388, 9.84], [10.049, 3.831, 2.473], [1.266, 7.64, 0.98], [6.967, 3.908, 10.199], [3.406, 7.591, 2.443], [0.495, 8.736, 9.874], [10.279, 6.292, 2.815], [8.232, 0.858, 7.952], [0.255, 4.73, 4.588], [10.893, 6.58, 8.215], [3.563, 5.06, 1.087], [8.68, 2.159, 1.242], [0.199, 1.706, 1.513], [9.82, 8.753, 2.837], [5.129, 3.998, 4.486], [6.286, 7.566, 9.166], [3.282, 9.0, 0.099], [1.875, 2.394, 8.612]], "Si": [[5.717, 2.857, 10.424], [0.609, 1.372, 8.577], [0.094, 8.431, 0.127], [8.322, 0.575, 0.818], [3.356, 10.542, 10.751], [7.655, 4.53, 8.891], [6.718, 8.064, 1.094], [5.778, 6.598, 7.976], [7.53, 6.993, 5.693], [7.363, 0.445, 9.234], [10.076, 2.263, 2.221], [9.058, 2.125, 7.37], [9.46, 7.412, 2.009], [1.218, 6.33, 8.189], [3.803, 3.102, 4.338], [1.164, 1.578, 0.192], [4.283, 0.095, 4.302], [11.081, 4.928, 3.004], [2.512, 3.989, 1.598], [1.727, 4.964, 5.213], [8.419, 1.414, 4.455], [7.372, 8.712, 9.486], [2.9, 7.443, 4.048], [2.525, 8.538, 1.403], [10.481, 10.109, 2.315], [1.685, 9.993, 3.712], [5.507, 10.786, 1.529], [6.19, 5.066, 3.814], [9.297, 6.863, 8.229]]}}, "run_times": ["melt and quench on the learned potential PET-MAD-S 1.6 (with VASP's single points, to correct its pressure), 3 runs (97 to 102 atoms): 5,120 to 5,776 s each on 4 vCPUs (AMD EPYC).", "r²SCAN+rVV10 relaxation in VASP, 6 runs (97 to 102 atoms): 259 to 537 s each on 16 vCPUs (AMD EPYC).", "r²SCAN response to a field in VASP, 4 runs (97 to 102 atoms): 745 to 1,587 s each on 16 vCPUs (AMD EPYC, Intel Xeon).", "r²SCAN+rVV10 force constants in VASP, 4 runs (97 to 102 atoms): 397 to 521 s each on 16 vCPUs (AMD EPYC).", "r²SCAN+rVV10 elastic constants in VASP, 6 runs (97 to 102 atoms): 585 to 1,030 s each on 16 vCPUs (AMD EPYC, Intel Xeon).", "HSE06 levels in VASP, 4 runs (97 to 102 atoms): 81 to 176 s each on 16 vCPUs (AMD EPYC, Intel Xeon).", "r²SCAN optical spectrum in VASP, 4 runs (97 to 102 atoms): 371 to 447 s each on 16 vCPUs (AMD EPYC, Intel Xeon).", "melt and quench on the learned potential PET-MAD-S 1.6, 3 runs (102 atoms): 3,906 to 7,763 s each on 4 vCPUs (AMD EPYC, Intel Xeon).", "r²SCAN response to a field in VASP (again, by damped steps, as the Born charges had missed their sum rule), 3 runs (97 to 102 atoms): 1,373 to 1,522 s each on 16 vCPUs (AMD EPYC)."]}